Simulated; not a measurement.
{"conductor": "MoSi2 (C11b)", "boundary": "(112)[1-10] symmetric tilt boundary", "disorientation_deg": 60, "guest": "H as an interstitial", "series": ["The resistance that guests add to the (112)[1-10] symmetric tilt boundary of MoSi2 (C11b)", "The resistance that H adds to conductors' grain boundaries"], "method": "Landauer transmission at zero bias between two semi-infinite perfect crystals, from plane-wave PAW DFT in our DFT code, in r²SCAN, PBEsol and LAK (the meta-GGA of Lebeda, Aschebrock and Kümmel), all on one structure. The junction's potential comes from a slab of 108 atoms, with about 25 Å or more of each crystal, k-points that span 38 Å or more, a Gaussian smearing of 0.1 eV and no search for lower electronic states. The program then solved that slab again with Fermi–Dirac occupations at 300 K, on k-points that it chose for an error of 1% in the resistance (1024 inequivalent ones in r²SCAN, where the table of runs counts the first run's). Each crystal's potential comes from a bulk run of its own. The plane waves fade out smoothly around 510 eV in r²SCAN, 480 eV in PBEsol and 570 eV in LAK. The conductance per area, G, is averaged over the electrons' energies at 300 K, with the atoms at rest, and is summed over 1,804 inequivalent k-points in r²SCAN, which the program refined. With G₁ and G₂ the perfect crystals' ballistic conductances, the specific resistance is 1/G − (1/G₁ + 1/G₂)/2, a formula that takes the arriving electrons' directions to be randomised. 1 fΩ m² is 10⁻¹⁵ Ω m². Those sizes and methods are of the cell with 4.89 guests per nm². The clean boundary has the same cutoffs, in its own repeat.", "structure_found_by": "The clean boundary is flat, ordered and at 0 K. 1,605 trials on interatomic potentials, ranked by the learned potential PET-MAD, proposed its forms, at the crystal's own composition. r²SCAN relaxed the best in a periodic bicrystal, whose boundaries are about 14 Å apart, and this is the lowest that ended soundly, or the simplest that ties with it. It was then set between two perfect crystals at r²SCAN's lattice, which were held at the offset of that bicrystal's grains, and r²SCAN relaxed the 21 Å between them again, in a slab with about 7 Å or more of each. At 1.22 guests per nm², a learned potential proposed the guest's sites, r²SCAN relaxed 6 of them, and the lowest sound one was taken. Each denser cell starts from that site in a smaller repeat, with no new search, so it needn't be the lowest form at its coverage, and whether it would form wasn't calculated. Every cell was relaxed as a bicrystal with guests at one of its two boundaries, whose grains could part and slide, and then between perfect crystals as the clean one was. The guests are an ordered array, and not a random one. The dilute guest had no moment over 0.1 μB, so no cell has spin.", "tests": "On 15 ordered grain boundaries in 11 conductors, 25 Å of each crystal in the slab changed the resistance by at most 0.5%. Relaxing a region about 10 Å thicker around each of those boundaries changed its resistance by at most 2%. As a second code, SIESTA with TBtrans repeated 200 of our smaller ordered boundaries in PBEsol, on the same structures and by the same formula. Of those, 95 had a guest, and 183 were drawn at random. It gave no result on 2 more. Our DFT code's whole resistance differed from SIESTA's by a median 1.3%, and by at most 20%. In seven null tests, in which the guest was the host's own atom in a shaken supercell, the resistance came within 1.5% of the clean boundary's, and our margin for a real change is twice that. Without the refined run, what the guests add in the main method moved by a median 0.2% of the clean boundary's resistance, and by at most 3%, in 51 cells of 19 cases. A null test at copper's coherent twin was then 3.6% off, so without that run the margin is 7% at a boundary that reflects under a tenth. None of those 51 cells was of this crystal.", "lab_check": "We found no usable measurement of what a known amount of an impurity adds to a boundary's resistance. On elemental metals' clean boundaries this method missed its lab check, as in earlier studies, since real polycrystals resisted up to several times as much.", "the_dilute_site": {"about": "In r²SCAN, PBEsol and RPBE, on r²SCAN's structures, scaled to each method's lattice, at a fixed length and at 0 K. A negative energy favours the boundary over the guest's lowest such site in the bulk. That form was also relaxed in a larger cell, of 432 sites, and these energies count from there. In 20 tests, twice the area moved such an energy by about 0.04 eV on average (3 to 6% of the mean size), and by 0.2 eV at most. The lab check above isn't of these energies.", "sort": "an added atom", "distance_from_the_boundary's_plane_A": 0.35, "segregation_energy_eV": {"r²SCAN": -0.9, "PBEsol": -0.92, "RPBE": -0.85}}, "by_coverage": [{"guests_per_nm2": 1.22, "guests'_spacing_along_their_rows_and_between_those_A": [9.1, 9.1], "doubts": ["Some of these results are doubtful; see the notes after them."], "results": {"r²SCAN": {"specific_resistance_fOhm_m2": 11.3, "conductance_per_fOhm_m2": 0.05268, "perfect_crystal's_ballistic_conductance_per_fOhm_m2": 0.13, "percent_of_channels_reflected": 59.5, "program's_estimate_of_the_k_sum's_error_in_the_conductance_percent": 1.0}, "PBEsol": {"specific_resistance_fOhm_m2": 10.5, "conductance_per_fOhm_m2": 0.05726, "perfect_crystal's_ballistic_conductance_per_fOhm_m2": 0.144, "percent_of_channels_reflected": 60.3, "program's_estimate_of_the_k_sum's_error_in_the_conductance_percent": 0.9}, "LAK": {"specific_resistance_fOhm_m2": 12.7, "conductance_per_fOhm_m2": 0.04688, "perfect_crystal's_ballistic_conductance_per_fOhm_m2": 0.116, "percent_of_channels_reflected": 59.7, "program's_estimate_of_the_k_sum's_error_in_the_conductance_percent": 0.9}}, "clean_boundary's_specific_resistance_fOhm_m2": {"r²SCAN": 14.8, "PBEsol": 13.7, "LAK": 16.4}, "added_resistance_fOhm_m2": {"r²SCAN": -3.6, "PBEsol": -3.2, "LAK": -3.6}, "added_as_percent_of_the_clean": {"r²SCAN": -24, "PBEsol": -23, "LAK": -22}, "agreement": "All 3 methods with a value have it lower the resistance, by 22% to 24%.", "in_r²SCAN": {"guest's_neighbours_within_1.25_times_its_shortest_bonds_A": {"Mo": [1.89, 1.98], "Si": [2.31, 2.41]}, "widening_over_the_clean_boundary_A": 0.0, "grains'_slide_from_the_start_A": 0.01, "largest_change_in_a_distance_under_3.5_A_from_the_start_A": 0.01, "guest's_Bader_charge_e": -0.3}, "notes_on_the_results": {"doubts": ["In r²SCAN and PBEsol and LAK this cell or the clean one lacks the second, refined self-consistent run, so their difference is less sure.", "That matters more in this crystal. ", "In the transmission's longer slab r²SCAN leaves a force of 0.11 eV/Å on a relaxed atom.", "In r²SCAN, PBEsol and LAK: a crystal has few channels. "]}}, {"guests_per_nm2": 2.44, "guests'_spacing_along_their_rows_and_between_those_A": [6.4, 6.4], "doubts": ["Some of these results are doubtful; see the notes after them."], "results": {"r²SCAN": {"specific_resistance_fOhm_m2": 11.1, "conductance_per_fOhm_m2": 0.05321, "perfect_crystal's_ballistic_conductance_per_fOhm_m2": 0.13, "percent_of_channels_reflected": 59.0, "program's_estimate_of_the_k_sum's_error_in_the_conductance_percent": 1.0}, "PBEsol": {"specific_resistance_fOhm_m2": 9.64, "conductance_per_fOhm_m2": 0.06039, "perfect_crystal's_ballistic_conductance_per_fOhm_m2": 0.145, "percent_of_channels_reflected": 58.2, "program's_estimate_of_the_k_sum's_error_in_the_conductance_percent": 0.9}, "LAK": {"specific_resistance_fOhm_m2": 13.6, "conductance_per_fOhm_m2": 0.04494, "perfect_crystal's_ballistic_conductance_per_fOhm_m2": 0.116, "percent_of_channels_reflected": 61.3, "program's_estimate_of_the_k_sum's_error_in_the_conductance_percent": 1.0}}, "clean_boundary's_specific_resistance_fOhm_m2": {"r²SCAN": 14.8, "PBEsol": 13.7, "LAK": 16.4}, "added_resistance_fOhm_m2": {"r²SCAN": -3.7, "PBEsol": -4.1, "LAK": -2.7}, "added_as_percent_of_the_clean": {"r²SCAN": -25, "PBEsol": -30, "LAK": -17}, "agreement": "All 3 methods with a value have it lower the resistance, by 17% to 30%.", "in_r²SCAN": {"guest's_neighbours_within_1.25_times_its_shortest_bonds_A": {"Mo": [1.88, 2.0], "Si": [2.3, 2.4]}, "widening_over_the_clean_boundary_A": 0.01, "grains'_slide_from_the_start_A": 0.02, "largest_change_in_a_distance_under_3.5_A_from_the_start_A": 0.04, "guest's_Bader_charge_e": -0.29}, "notes_on_the_results": {"doubts": ["In r²SCAN and PBEsol and LAK this cell or the clean one lacks the second, refined self-consistent run, so their difference is less sure.", "That matters more in this crystal. ", "In the transmission's longer slab r²SCAN leaves a force of 0.10 eV/Å on a relaxed atom.", "In r²SCAN, PBEsol and LAK: a crystal has few channels. "]}}, {"guests_per_nm2": 4.89, "guests'_spacing_along_their_rows_and_between_those_A": [4.5, 4.5], "doubts": ["Some of these results are doubtful; see the notes after them."], "results": {"r²SCAN": {"specific_resistance_fOhm_m2": 13.4, "conductance_per_fOhm_m2": 0.04756, "perfect_crystal's_ballistic_conductance_per_fOhm_m2": 0.13, "percent_of_channels_reflected": 63.5, "program's_estimate_of_the_k_sum's_error_in_the_conductance_percent": 0.7}, "PBEsol": {"specific_resistance_fOhm_m2": 10.6, "conductance_per_fOhm_m2": 0.05704, "perfect_crystal's_ballistic_conductance_per_fOhm_m2": 0.144, "percent_of_channels_reflected": 60.5, "program's_estimate_of_the_k_sum's_error_in_the_conductance_percent": 0.6}, "LAK": {"specific_resistance_fOhm_m2": 16.9, "conductance_per_fOhm_m2": 0.03927, "perfect_crystal's_ballistic_conductance_per_fOhm_m2": 0.117, "percent_of_channels_reflected": 66.3, "program's_estimate_of_the_k_sum's_error_in_the_conductance_percent": 0.7}}, "clean_boundary's_specific_resistance_fOhm_m2": {"r²SCAN": 14.8, "PBEsol": 13.6, "LAK": 16.3}, "added_resistance_fOhm_m2": {"r²SCAN": -1.4, "PBEsol": -3.0, "LAK": 0.6}, "added_as_percent_of_the_clean": {"r²SCAN": -10, "PBEsol": -22, "LAK": 3}, "agreement": "The methods disagree on the sign.", "in_r²SCAN": {"guest's_neighbours_within_1.25_times_its_shortest_bonds_A": {"Mo": [1.9, 1.97], "Si": [2.31, 2.35]}, "widening_over_the_clean_boundary_A": 0.03, "grains'_slide_from_the_start_A": 0.01, "largest_change_in_a_distance_under_3.5_A_from_the_start_A": 0.07, "guest's_Bader_charge_e": -0.29}, "notes_on_the_results": {"doubts": ["The methods differ by more than twofold on what the guest adds, so its size is unsettled.", "In the transmission's longer slab r²SCAN leaves a force of 0.12 eV/Å on a relaxed atom.", "In r²SCAN, PBEsol and LAK: a crystal has few channels. "]}}], "the_boundary": {"about": "In r²SCAN, for the clean boundary in the periodic bicrystal. A bond joins unlike atoms within 3.28 Å. An atom is disturbed if its neighbours lie, as a root mean square, over a tenth of the shortest bond from their places in either grain.", "lattice_constants_A": [3.202, 3.202, 7.818], "energy_J_m2": 1.623, "excess_volume_A3_per_A2": 0.39, "repeat's_area_A2": 20.5, "the_boundary's_plane_is": "a mirror", "disturbed_atoms_per_nm2": 34.2, "net_bonds_missing_per_nm2": 9.8, "shortest_distances_A": {"bicrystal": {"Mo–Mo": 3.16, "Mo–Si": 2.44, "Si–Si": 2.26}, "bulk": {"Mo–Mo": 3.2, "Mo–Si": 2.6, "Si–Si": 2.58}}}, "structure_at_4.89_guests_per_nm2": {"guest's_place_among_the_atoms_between_counted_from_0": 16, "repeat_in_the_plane_A": [[4.528, 0.0, 0.0], [0.0, 4.5174, 0.0]], "lower_crystal": {"fills_the_heights_below_A": 3.79, "vectors_A": [[0.0, 4.5174, 0.0], [-4.528, 0.0, 0.0], [2.264, 1.1347, 1.9591]], "atoms_A": [["Mo", 3.4, 3.95, 6.072], ["Si", 3.4, 1.681, 7.386], ["Si", 3.4, -0.547, 8.677]]}, "atoms_between_A": [["Mo", 1.137, 2.814, 4.12], ["Si", 3.401, 1.698, 4.751], ["Si", 1.138, 0.543, 5.419], ["Mo", 3.402, 3.95, 6.083], ["Si", 1.138, 2.833, 6.714], ["Si", 3.402, 1.679, 7.392], ["Mo", 1.139, 0.565, 8.026], ["Si", 3.402, 3.968, 8.679], ["Si", 1.137, 2.819, 9.359], ["Mo", 3.402, 1.701, 10.028], ["Si", 1.138, 0.566, 10.543], ["Si", 3.394, 3.961, 11.348], ["Mo", 1.136, 2.84, 11.916], ["Si", 3.401, 1.776, 12.736], ["Si", 1.111, 0.534, 12.969], ["Mo", 3.301, 3.998, 14.144], ["H", 1.695, 2.901, 14.468], ["Si", 1.083, 0.525, 15.23], ["Si", 3.413, 1.751, 15.502], ["Mo", 1.143, 2.827, 16.279], ["Si", 3.399, 3.957, 16.878], ["Si", 1.149, 0.562, 17.67], ["Mo", 3.415, 1.701, 18.196], ["Si", 1.152, 2.809, 18.886], ["Si", 3.415, 3.963, 19.547], ["Mo", 1.152, 0.561, 20.191], ["Si", 3.416, 1.674, 20.838], ["Si", 1.152, 2.827, 21.515], ["Mo", 3.416, 3.945, 22.138], ["Si", 1.152, 0.537, 22.807], ["Si", 3.416, 1.692, 23.478], ["Mo", 1.152, 2.808, 24.103]], "upper_crystal": {"fills_the_heights_above_A": 24.435, "vectors_A": [[0.0, -4.5174, 0.0], [4.528, 0.0, 0.0], [-2.264, -1.1347, 1.9591]], "atoms_A": [["Mo", 3.416, -2.822, 18.235], ["Si", 3.416, -0.554, 19.549], ["Si", 3.416, 1.675, 20.84]]}}, "run_times": ["r²SCAN relaxation between two leads, in our DFT code, 4 runs (53 to 213 atoms): 12 to 32 s each on one H200.", "r²SCAN relaxation of a bicrystal and its third vector, in our DFT code, 4 runs (84 to 169 atoms): 8 to 14 s each on one H200.", "r²SCAN transmission in our DFT code, 3 runs (107 to 429 atoms): 123 to 1,160 s each on one H200.", "PBEsol transmission in our DFT code, 3 runs (107 to 429 atoms): 109 to 687 s each on one H200.", "LAK transmission in our DFT code, 3 runs (107 to 429 atoms): 167 to 2,114 s each on one H200.", "r²SCAN transmission in our DFT code, 2 runs (107 to 215 atoms): 287 to 6,127 s each on 32 vCPUs (AMD EPYC, Intel Xeon).", "PBEsol transmission in our DFT code, 2 runs (107 to 215 atoms): 963 to 3,135 s each on 32 vCPUs (AMD EPYC, Intel Xeon).", "LAK transmission in our DFT code, 2 runs (107 to 215 atoms): 1,507 to 5,750 s each on 32 vCPUs (Intel Xeon).", "r²SCAN relaxation of a bicrystal and its third vector, in our DFT code, 2 runs (42 to 43 atoms): 14 to 65 s each on 16 vCPUs (AMD EPYC)."]}